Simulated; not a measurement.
{"formula": "Lu6IrBr10", "space_group": "P-1", "property": "band gap", "method": {"name": "HSE06, without phonons or spin–orbit coupling, but for the values that name the coupling", "program": "dft", "known_error": "We have no test on such magnets, and in our tests on 44 magnetic insulators of 3d metals HSE06 missed the measured gap by 0.7 eV on average."}, "notes": ["The least direct gap is taken within one spin.", "In our tests on eight semiconductors of Ru or Ir, HSE06's gaps were 0.3 eV wider than measured on average, and r²SCAN's were the nearer in six.", "HSE06's band edges were sought on its k-mesh, at points where the ground state's bands lie at or near their edges, and where its own levels pointed to a narrower gap. So a place that symmetry doesn't fix is usually taken from those bands, and is only rough.", "That is with the moments along c, and is only an estimate, since a magnet's band edges may be other states in the two methods.", "Coordinates of k are in the reciprocal axes of the conventional cell.", "The remaining notes are on the crystal's structure and ground state.", "r²SCAN+rVV10 can choose the wrong magnetic order, or give one to a crystal that really has none."], "structure": {"cell": {"a": 7.078, "b": 8.845, "c": 8.935, "alpha": 108.16, "beta": 97.14, "gamma": 105.39}, "sites": [["Lu", "2i", 0.0188, 0.6981, 0.9038], ["Lu", "2i", 0.1217, 0.0423, 0.7467], ["Lu", "2i", 0.3679, 0.1441, 0.1808], ["Ir", "1a", 0, 0, 0], ["Br", "2i", 0.0888, 0.3741, 0.8214], ["Br", "2i", 0.2082, 0.732, 0.6431], ["Br", "2i", 0.2652, 0.0847, 0.4658], ["Br", "2i", 0.3692, 0.4705, 0.2796], ["Br", "2i", 0.4457, 0.8196, 0.0893]], "relaxed_in": "r²SCAN+rVV10", "starting_structure": "a guess, made by putting other elements into another crystal's structure, and relaxing or resizing it with learned potentials"}, "values": {"band_gap_eV": 0.48, "gap_type": "between opposite spins", "valence_top_at": "zone-boundary point k = (0.5, 0, −0.5)", "conduction_bottom_at": "near k = (0.25, −0.35, 0.17)", "least_direct_gap_eV": 0.52, "least_direct_gap_at": "near k = (0.25, −0.39, 0.07)", "band_gap_with_spin_orbit_eV": 0.44}, "ground_state": {"method": "r²SCAN+rVV10", "program": "dft", "energy_above_hull_meV_per_atom": 25, "band_gap_eV": 0.14, "band_gap_with_spin_orbit_eV": 0.1, "magnetic_order": "ferromagnetic", "kind_of_order_is_decided_in_this_method": false}, "notes_on_the_results": {"notes": ["The valence top is in the majority spin, and the conduction bottom in the other.", "The gap with spin–orbit coupling is HSE06's, less the 0.04 eV that the coupling takes from the gap in r²SCAN+rVV10 on this structure.", "The coupling changes the ground state's gap by at most a third, and on average narrows its direct gaps by under a third of the least one, so the bands are taken not to be inverted by it."]}, "run_times": {"this_property": ["HSE06 single point with band energies, 2 runs (17 atoms, 18 k-points, spin-polarised): 2.5 min (bands at 12 k-points) and 3.5 min (bands at 14 k-points) on 16 vCPUs (Intel Xeon).", "PBEsol+U single point (17 atoms, 8 k-points, spin-polarised): 24 s on 4 vCPUs (Intel Xeon).", "HSE06 single point (17 atoms, 18 k-points, spin-polarised): 2.2 min on 16 vCPUs (Intel Xeon).", "Together these used 2.2 vCPU-hours."]}}